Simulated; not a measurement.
{"formula": "Ta2V3Si", "space_group": "P6_3/mmc", "property": "surface energy and work function", "of": {"face": "(1 0 -1 0)", "terminations": ["2 Si, with 2 V at 0.73 Å beneath it as cut", "2 V, with Ta2V at 0.70 Å beneath it as cut"]}, "method": {"name": "r²SCAN on a slab", "program": "dft", "known_error": "In our r²SCAN tests, work functions were 0.2 eV too low on average and up to 0.7 (37 faces of 16 crystals), and five elements' mean surface energies within 21% of measurement; compounds' are untested."}, "notes": ["The surface stress is rough: in our test on one face of a metal, it went from 0.8 to 1.9 N/m with the mesh and the thickness.", "The slab's two sides differ, so its energy and stress are their means, and any pair of numbers is in the order of the terminations.", "The slab is bare and stoichiometric. A learned potential (PET-OMat) chose its cut and starting positions, from which r²SCAN relaxed it, with its middle held. A reconstruction may have been missed, and no other thickness was tried.", "The values leave out spin–orbit coupling."], "values": {"mean_surface_energy_J_per_m2": 2.7, "work_function_eV": [4.75, 3.88], "mean_tensile_surface_stress_averaged_over_directions_N_per_m": 2.3, "outer_atoms_move_out_from_slab_middle_A": [{"Si": -0.24}, {"V": -0.04}]}, "structure": {"cell": {"a": 4.915, "c": 8.349}, "sites": [["Ta", "4f", "1/3", "2/3", 0.0616], ["V", "6h", 0.8292, 0.6584, 0.25], ["Si", "2a", 0, 0, 0]], "relaxed_in": "r²SCAN", "starting_structure": "a calculated one from the Materials Project", "slab": {"atoms": 36, "thickness_A": 12.8, "surface_cell": {"a": 4.91, "b": 8.35, "gamma": 90.0}}}, "ground_state": {"method": "r²SCAN", "program": "dft", "energy_above_hull_meV_per_atom": 36, "magnetic_order": "none"}, "notes_on_the_results": {"notes": ["Relaxing forms new V–V bonds of 1.83 Å in place of severed ones.", "The cut breaks 19.5 Ta–V (2.92 Å), 14.6 Ta–Si (2.88 Å), 14.6 V–Si (2.54 Å), 9.7 V–V (2.52 Å) and 4.9 Ta–Ta (3.02 Å) bonds per nm², for the two new faces together.", "Another cut of this face gives 2.64 J/m²."]}, "run_times": {"this_property": ["The learned potential PET-OMat, first guess at the structure, which DFT may not use (12 atoms): 12 s on 4 vCPUs (AMD EPYC).", "The learned potential PET-OMat, screening and relaxations of candidate slabs, 3 runs (at most 112 atoms): from 44 s (1 face) to 3.2 min (12 faces) on 16 vCPUs, summing to 5.7 min.", "r²SCAN relaxation in a fixed cell, 5 runs (cell with vacuum): from 35 s (24 atoms, 64 k-points, 6 steps) to 2.5 min (36 atoms, 40 k-points, 13 steps) on 16 vCPUs (AMD EPYC), summing to 8.3 min.", "r²SCAN single point, 6 runs: from 25 s (24 atoms, 121 k-points, cell with vacuum) to 97 s (72 atoms, 42 k-points, cell with vacuum) on 16 vCPUs (AMD EPYC), summing to 5.7 min.", "r²SCAN single point, 3 runs: from 27 s (12 atoms, 968 k-points) to 1.8 min (24 atoms, 672 k-points) on 4 vCPUs, summing to 3.5 min.", "Together these used 5.5 vCPU-hours.", "These runs were for 5 cuts of its faces together."]}}